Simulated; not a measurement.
{"fragment": "SiFN(CH3)2", "formula": "SiC2H6NF", "face": "CoSi₂(111)", "about": "Part of a network of reactions for the thermal atomic layer deposition of CoSi2 on itself. The slab was cut from the crystal at rev-vdW-DF2's lattice (a = 5.349 Å), and is 10.7 Å thick, with its lowest 50% of atoms held and Si outermost. In rev-vdW-DF2 it had the lowest surface energy of 18 endings of 9 low-index faces that aren't polar, each in its smallest cell, at chemical potentials midway between those of the film's equilibria with its two neighbouring solids. In rev-vdW-DF2's tests of this slab with Cl, CO and an adatom, a finer k-mesh than the energies' moved an energy of adsorption by up to 0.02 eV (1.6%), a wider cell (where the site was the same) by 0.01 eV (1.2%), and more held layers by 0.09 eV (7.5%), where the percentages are of those energies' mean size.", "method": "Plane-wave PAW DFT. rev-vdW-DF2 made the structures and vibrations, from starts that learned potentials proposed, and r²SCAN+rVV10, optB88-vdW and RPBE are single points on those structures. optB88-vdW is close kin to rev-vdW-DF2, so their agreement shows little, and RPBE has no dispersion, so it binds large fragments too weakly. A star marks what is adsorbed. Each fragment is alone in its cell on a clean face, where a film that grows is crowded and rough. Energies are electronic, with no zero-point energy unless they say so. The slab is Co36Si72, with its lowest 54 atoms held, in a cell of 1.12 nm² by 30 Å, with a dipole correction. Its k-mesh is 2×2 shifted for structures and 3×3 shifted for energies, which are extrapolated from a Gaussian smearing of 0.2 eV. Each energy had a search for lower electronic states. rev-vdW-DF2's also tested for a magnet, and the other methods have spin only where it found one. Free molecules and solids were relaxed in rev-vdW-DF2 too, in cells and meshes of their own, and each method has one cutoff for them and the slab. Atoms count as bonded within 1.22 times the sum of their covalent radii plus 0.1 Å, and hollows of different stacking aren't told apart. Wavenumbers are with the slab held still, so by the reduced mass the stretch of a bond to one of its atoms is too low, by up to about half where that atom is much the lighter.", "search": "The learned potential PET-MAD relaxed 112 starts, which were made by docking it at random sites. It then tried 96 changes to the lowest. Another learned potential relaxed 144 more starts. DFT relaxed 5 of the proposed structures.", "known_errors": ["Against 9 binding energies of H, O and small molecules on Ru, Rh and Ir, derived from measurements, the mean absolute error was 0.33 eV (29% of the mean size) in rev-vdW-DF2, 0.49 (43%) in r²SCAN+rVV10, 0.33 (29%) in optB88-vdW and 0.29 (25%) in RPBE. In rev-vdW-DF2, all of them were too strong. RPBE's error is mostly that of NH₃ and two alkanes, which it binds too weakly or not at all. In rev-vdW-DF2, 7 differences between them of over 0.2 eV (0.61 on average) were 25% off, and 100% had the right sign. So rev-vdW-DF2 missed our pass mark (0.2 eV and 25%, with differences under 50% off and 85% right in sign). Trends between faces are barely tested. No measured case had a halogen, a precursor or a large ligand, or was on Mo or a compound.", "A random 75 early fragments were searched again, about three times as hard and from another seed. In rev-vdW-DF2 that found a state over 0.1 eV lower (3% of a mean formation energy) in 6 of them, by at most 0.8 eV. The larger ones among them had had about 50 to 65 starts on PET-MAD, where later ones have 112."], "first_starts_that_became_something_else_on_PET-MAD": {"SiN(CH3)2* + F*": 2}, "formation_energy_eV": {"reaction": "2 CH4(g) + NH3(g) + SiH4(g) + HF(g) → SiFN(CH3)2* + 5 H2(g)", "rev-vdW-DF2": -0.86, "r²SCAN+rVV10": -0.92, "optB88-vdW": -0.87, "RPBE": 0.68, "range": "1.60 eV, 192% of their mean size (0.06 eV without RPBE)", "signs": "differ, but only by RPBE's"}, "in_rev-vdW-DF2": {"bonded": "N to 1 Si; Si to 1 Co and 3 Si", "bonds_to_the_slab_Å": {"N5–Si(s)": [2.05], "Si10–Co(s)": [2.17], "Si10–Si(s)": [2.36, 2.76, 2.89]}, "own_bonds_Å": {"C1–N5": 1.48, "N5–C6": 1.49, "N5–Si10": 1.86, "Si10–F11": 1.62}, "bader_charge_e": -0.08, "bader_charges_e": {"C1": 0.29, "N5": -1.48, "C6": 0.27, "Si10": 1.52, "F11": -0.86}, "work_function_eV": {"clean": 5.15, "with_it": 4.31}, "d_band_centre_of_the_bonded_atoms_when_clean_eV": -1.26, "largest_move_of_a_slab_atom_Å": 0.18, "wavenumbers_cm-1": "79 88 107 150 182 196 212 222 246 273 311 384 460 558 821 868 1002 1074 1096 1143 1209 1386 1413 1416 1427 1436 1445 2928 2934 3002 3014 3018 3031", "poses_and_their_eV_above_it_on_the_structures_mesh": [["N to 1 Si; Si to 1 Co and 3 Si", 0.0], ["Si to 1 Co and 2 Si", 0.12]], "structure_Å": "C1 0.00 0.00 2.81; H2 -0.67 -0.70 2.29; H3 1.00 -0.46 2.88; H4 -0.39 0.20 3.82; N5 0.09 1.27 2.05; C6 0.95 2.24 2.78; H7 0.54 2.42 3.79; H8 0.99 3.19 2.23; H9 1.97 1.84 2.85; Si10 -1.48 2.08 1.48; F11 -1.91 2.94 2.79; Si(s) 0.71 1.14 0.09; Co(s) -1.15 2.35 -0.65; Si(s) -3.15 1.09 0.15; Si(s) -1.17 4.53 -0.02"}, "run_times": ["a search for a fragment's poses with the learned potential PET-MAD (119 atoms): 714 s on 16 vCPUs (AMD EPYC).", "relaxations with a learned potential, and not DFT (119 atoms): 28 s on one shared H100.", "rev-vdW-DF2 relaxation of a slab, 6 runs (108 to 119 atoms): 32 to 926 s each on 16 vCPUs (AMD EPYC, Intel Xeon).", "rev-vdW-DF2 single point on a slab, with a search for lower electronic states, 3 runs (108 to 119 atoms): 27 to 1,583 s each on 16 vCPUs (AMD EPYC, Intel Xeon).", "r²SCAN+rVV10 single point on a slab, with a search for lower electronic states, 2 runs (108 to 119 atoms): 159 to 232 s each on 16 vCPUs (AMD EPYC).", "optB88-vdW single point on a slab, with a search for lower electronic states, 2 runs (108 to 119 atoms): 43 to 58 s each on 16 vCPUs (AMD EPYC).", "RPBE single point on a slab, with a search for lower electronic states, 2 runs (108 to 119 atoms): 38 to 49 s each on 16 vCPUs (AMD EPYC).", "rev-vdW-DF2 force constants of an adsorbate by finite differences in the DFT code, 2 runs (119 atoms): 889 to 1,551 s each on 16 vCPUs (AMD EPYC, Intel Xeon)."]}